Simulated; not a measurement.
{"material": "amorphous SiO₂/largely crystalline HfO₂ with an oxide layer of 75% Ba and 25% Po", "family": "dipole layers between amorphous silica and largely crystalline hafnia", "design": {"dopant": "Ba", "codopant": "Po", "share": 25}, "added_cations_1e14_per_cm2": {"Ba": 5.44, "Po": 1.81}, "method": "Learned potentials made this structure. NEP89 quenched the two films, and PET-MAD relaxed them, and then, with every mass set to 25 u, melted the middle of the stack at 5000 K, held it at 3200 K for 4.5 ps, cooled it to 1400 K in 9 ps and then to 100 K, and relaxed it. r²SCAN at 500 eV (PAW, Γ point, dipole correction) then relaxed it for up to 12 steps, towards 0.12 eV/Å. Atoms tagged 0 stayed where the potentials put them, and those tagged 2 moved as one body. The undoped stacks' and crystalline oxides' values were calculated beforehand in the DFT code, with the same PAW files. A threshold shift is the vacuum step of a blank, which is the same stack with a layer of HfO₂, less this stack's.", "check_against_measurements": "This method missed its check: for six elements, differences between mean shifts were 0.32 V off, where 0.25 was allowed and predicting no change gives 0.44. That supports a large change's direction, and not its size. The other quantities are unchecked. No measured shift was compared for Ba. No measured shift was compared for Po.", "limits": "There is no silicon channel, gate metal or fixed charge, and the layer was put at the interface by hand. The potentials have no explicit long-range electrostatics. PET-MAD's energies favour large dipoles more than r²SCAN's do, so it probably exaggerates differences between layers. The slab's free faces can set its gap. The melt's height is fixed by an assumed volume for each oxide, which the added thickness mostly repeats.", "note": "This is one small glass. Its step scatters from glass to glass by 0.6 to 1.2 V, depending on the layer, so only the mean of many is a prediction. A state's shares are as the DFT code divides it among the atoms, and another division would give other shares.", "zero_of_the_shifts": "The blank only adds HfO₂ to HfO₂, which should shift nothing, yet its vacuum step lies 0.26 ± 0.05 V from that of the stack with no layer, for an unknown cause. So the zero of these shifts is unsure by about that much, and those from the blank were mostly more negative than the measured ones.", "threshold_shift_of_all_cells_V": {"mean": -1.208, "standard_error": 0.083, "cells": 128, "mean_from_the_stack_with_no_layer": -0.944}, "r2SCAN": {"vacuum_step_hafnia_less_silica_eV": -0.31, "slab_gap_eV": 3.628, "highest_filled_state_shares": {"O": 0.95, "Si": 0.0, "Hf": 0.03, "Ba": 0.02, "Po": 0.0}, "lowest_empty_state_shares": {"O": 0.5, "Si": 0.05, "Hf": 0.0, "Ba": 0.02, "Po": 0.42}, "threshold_shift_V": -1.105, "largest_force_left_eV_per_angstrom": 0.181, "dopants": {"Ba": {"effective_coordination_number": 4.92, "oxygen_bond_angstrom": 2.655, "share_of_its_oxygens_on_Si": 0.58, "share_of_its_oxygens_on_Hf": 0.46}, "Po": {"effective_coordination_number": 4.31, "oxygen_bond_angstrom": 2.155, "share_of_its_oxygens_on_Si": 0.8, "share_of_its_oxygens_on_Hf": 0.1}}, "Si_O_Si_bridges": 41, "oxygens_on_one_Si": 14, "O_O_bonds": 0}, "structure_from_the_learned_potentials": {"cell_angstrom": [10.5, 10.5, 30.0], "elements": "O O O O O Si Si O Si Si Si O Si Si O O O Si O Si Si O O Si Si Si O O O O O Si O O O O O O O O Si O O O Si O O O O O O O O Si O O O Si Si O Si Si Si O Si O Si O O O O O Hf O O O Hf O Hf O O O O O O O Hf O O O Hf Hf O O O O Hf O O O O O O Hf Hf O Hf O Hf O O Hf O O Hf Hf O O Hf O Hf O Hf O Hf O Hf O O Hf O Hf O O Hf O O O O O O O Hf Hf O O O Ba O O Ba O Ba Po O Po Ba Ba O O Ba O", "tags": "101011000000111100101101001100010011001110100001010111001011010010110110211222221212112212212221212111111112222111222112211211122212121221211211111111111111111111", "positions_angstrom": [[8.224, 5.728, 12.565], [6.463, 9.793, 5.415], [7.249, 1.058, 12.633], [7.145, 3.904, 5.796], [5.995, 5.549, 17.295], [9.288, 0.808, 9.166], [5.062, 9.721, 6.253], [4.737, 3.018, 6.339], [2.286, 0.317, 6.333], [1.471, 7.931, 7.602], [6.609, 5.971, 8.689], [3.157, 4.156, 8.069], [3.339, 6.71, 11.082], [8.576, 6.104, 11.038], [0.894, 8.142, 9.109], [5.455, 2.936, 13.563], [5.326, 6.929, 8.314], [5.747, 4.28, 6.531], [4.991, 6.934, 11.218], [3.699, 2.698, 7.529], [0.096, 8.656, 10.391], [2.552, 0.73, 15.274], [3.79, 0.089, 5.697], [5.837, 4.521, 16.04], [8.681, 3.822, 6.364], [6.807, 9.943, 8.683], [9.759, 10.026, 10.045], [6.602, 8.461, 12.631], [4.597, 8.189, 6.144], [6.177, 4.528, 8.082], [0.676, 4.201, 8.708], [3.751, 1.726, 10.163], [8.748, 3.639, 7.984], [8.982, 10.395, 5.476], [2.752, 6.627, 12.541], [7.16, 6.098, 10.206], [1.889, 9.407, 7.045], [8.011, 6.479, 7.968], [9.718, 2.221, 9.925], [7.657, 0.765, 9.123], [2.211, 4.215, 9.37], [4.516, 2.015, 8.748], [0.8, 3.057, 14.302], [9.978, 0.842, 7.692], [9.97, 1.032, 6.077], [5.452, 10.163, 7.793], [8.366, 7.775, 5.653], [2.564, 2.881, 10.277], [2.732, 6.909, 7.35], [4.194, 9.36, 11.932], [0.962, 0.732, 5.469], [2.939, 0.309, 10.167], [3.111, 8.041, 10.114], [2.845, 9.395, 10.951], [9.45, 2.54, 5.717], [2.49, 1.681, 7.206], [9.535, 7.476, 10.892], [7.912, 9.303, 5.994], [5.59, 8.487, 11.409], [6.282, 9.146, 10.033], [9.066, 6.73, 6.708], [0.331, 8.055, 16.054], [4.341, 6.862, 7.004], [4.889, 5.607, 6.099], [6.114, 2.136, 12.279], [9.337, 5.275, 6.026], [9.73, 3.735, 9.247], [4.877, 1.68, 11.31], [0.046, 7.358, 7.038], [2.68, 5.502, 10.191], [9.396, 4.783, 10.44], [7.828, 9.237, 7.628], [9.594, 9.453, 23.044], [1.237, 4.338, 18.71], [3.929, 7.642, 18.878], [0.207, 0.703, 22.765], [6.926, 7.702, 24.136], [5.774, 2.453, 24.575], [4.335, 2.451, 23.055], [2.966, 9.444, 24.517], [9.283, 9.378, 20.891], [0.522, 5.953, 24.581], [3.97, 2.505, 21.007], [5.775, 5.956, 24.575], [4.577, 4.992, 15.104], [9.477, 2.536, 20.917], [6.926, 4.203, 24.141], [2.965, 5.947, 24.529], [4.068, 9.381, 20.934], [0.208, 4.201, 22.768], [9.591, 2.453, 23.047], [2.622, 7.714, 20.438], [2.929, 0.701, 22.57], [5.454, 4.201, 22.759], [2.966, 2.443, 24.534], [9.418, 0.745, 18.924], [9.593, 5.953, 23.044], [0.071, 9.382, 17.029], [0.522, 2.45, 24.585], [10.448, 6.635, 16.862], [3.978, 4.379, 18.864], [3.997, 0.507, 18.821], [6.835, 9.831, 20.073], [0.746, 1.4, 15.269], [0.099, 6.014, 19.012], [7.122, 4.84, 14.962], [10.462, 9.354, 19.065], [5.456, 7.699, 22.749], [4.337, 5.949, 23.054], [2.932, 7.689, 22.569], [8.213, 2.456, 24.513], [7.896, 7.661, 20.413], [9.163, 4.254, 18.796], [4.043, 5.988, 20.928], [1.674, 7.698, 24.154], [1.673, 4.198, 24.16], [8.182, 4.203, 22.556], [1.555, 9.766, 20.263], [5.177, 5.984, 19.144], [8.182, 0.707, 22.556], [6.923, 0.703, 24.138], [9.307, 6.016, 20.811], [2.991, 0.746, 20.487], [8.213, 9.453, 24.505], [2.722, 4.181, 20.359], [7.063, 2.413, 19.943], [8.1, 0.802, 20.476], [2.93, 4.19, 22.576], [0.523, 9.45, 24.582], [4.339, 9.449, 23.047], [7.228, 9.614, 15.037], [1.675, 0.699, 24.156], [1.674, 2.234, 19.966], [0.21, 7.703, 22.76], [8.009, 4.101, 20.441], [5.774, 9.453, 24.568], [8.214, 5.957, 24.508], [6.469, 7.638, 18.972], [8.184, 7.701, 22.553], [5.669, 9.671, 17.102], [6.76, 5.664, 20.402], [5.452, 0.703, 22.753], [0.015, 2.675, 18.918], [5.195, 9.335, 18.934], [1.542, 5.92, 20.601], [5.884, 3.005, 16.537], [0.446, 2.076, 17.095], [7.478, 1.074, 16.648], [9.127, 7.746, 18.872], [9.543, 0.735, 14.382], [4.0, 9.233, 14.904], [1.816, 7.952, 15.459], [7.696, 7.416, 16.548], [8.46, 9.58, 13.539], [1.265, 9.189, 11.454], [6.103, 4.939, 13.125], [9.326, 2.936, 12.69], [3.53, 2.355, 17.157], [6.884, 3.494, 11.677], [9.668, 8.201, 14.843], [1.994, 5.482, 14.611], [1.194, 7.716, 18.973]]}, "structure_after_r2SCAN": {"cell_angstrom": [10.5, 10.5, 30.0], "elements": "O O O O O Si Si O Si Si Si O Si Si O O O Si O Si Si O O Si Si Si O O O O O Si O O O O O O O O Si O O O Si O O O O O O O O Si O O O Si Si O Si Si Si O Si O Si O O O O O Hf O O O Hf O Hf O O O O O O O Hf O O O Hf Hf O O O O Hf O O O O O O Hf Hf O Hf O Hf O O Hf O O Hf Hf O O Hf O Hf O Hf O Hf O Hf O O Hf O Hf O O Hf O O O O O O O Hf Hf O O O Ba O O Ba O Ba Po O Po Ba Ba O O Ba O", "tags": "101011000000111100101101001100010011001110100001010111001011010010110110211222221212112212212221212111111112222111222112211211122212121221211211111111111111111111", "positions_angstrom": [[8.261, 5.774, 12.504], [6.463, 9.793, 5.415], [7.294, 1.238, 12.181], [7.145, 3.904, 5.796], [5.355, 6.518, 16.784], [9.271, 0.848, 9.16], [5.062, 9.721, 6.253], [4.737, 3.018, 6.339], [2.286, 0.317, 6.333], [1.471, 7.931, 7.602], [6.609, 5.971, 8.689], [3.157, 4.156, 8.069], [3.23, 6.836, 10.973], [8.591, 6.197, 10.98], [0.881, 8.147, 9.104], [5.979, 3.134, 13.557], [5.326, 6.929, 8.314], [5.747, 4.28, 6.531], [4.879, 6.968, 11.191], [3.699, 2.698, 7.529], [0.106, 8.718, 10.376], [2.301, 1.138, 15.116], [3.79, 0.089, 5.697], [5.485, 5.257, 15.767], [8.681, 3.822, 6.364], [6.807, 9.943, 8.683], [9.744, 10.064, 10.023], [6.608, 8.376, 12.559], [4.597, 8.189, 6.144], [6.177, 4.528, 8.082], [0.676, 4.201, 8.708], [3.737, 1.836, 10.184], [8.748, 3.639, 7.984], [8.982, 10.395, 5.476], [2.485, 6.847, 12.348], [7.146, 6.219, 10.201], [1.889, 9.407, 7.045], [8.011, 6.479, 7.968], [9.704, 2.262, 9.918], [7.644, 0.788, 9.084], [2.198, 4.27, 9.343], [4.516, 2.015, 8.748], [0.524, 3.381, 14.42], [9.978, 0.842, 7.692], [9.97, 1.032, 6.077], [5.452, 10.163, 7.793], [8.366, 7.775, 5.653], [2.547, 2.979, 10.288], [2.732, 6.909, 7.35], [4.202, 9.427, 11.878], [0.962, 0.732, 5.469], [2.938, 0.423, 10.176], [3.14, 8.183, 9.993], [2.855, 9.488, 10.901], [9.45, 2.54, 5.717], [2.49, 1.681, 7.206], [9.546, 7.548, 10.888], [7.912, 9.303, 5.994], [5.557, 8.503, 11.382], [6.281, 9.157, 10.022], [9.066, 6.73, 6.708], [0.083, 8.674, 15.784], [4.341, 6.862, 7.004], [4.889, 5.607, 6.099], [6.199, 2.396, 12.061], [9.337, 5.275, 6.026], [9.725, 3.765, 9.234], [4.764, 1.912, 11.415], [0.046, 7.358, 7.038], [2.645, 5.607, 10.08], [9.39, 4.886, 10.351], [7.828, 9.237, 7.628], [9.104, 10.358, 22.665], [0.763, 5.151, 18.374], [3.448, 8.584, 18.454], [-0.283, 1.608, 22.386], [6.436, 8.607, 23.756], [5.284, 3.357, 24.195], [3.845, 3.356, 22.676], [2.476, 10.349, 24.138], [8.829, 10.284, 20.49], [0.032, 6.858, 24.201], [3.525, 3.408, 20.614], [5.285, 6.861, 24.195], [4.327, 5.326, 14.6], [8.983, 3.367, 20.526], [6.436, 5.108, 23.761], [2.475, 6.852, 24.149], [3.567, 10.272, 20.552], [-0.282, 5.106, 22.389], [9.101, 3.358, 22.668], [2.18, 8.603, 20.07], [2.439, 1.606, 22.19], [4.965, 5.106, 22.379], [2.476, 3.348, 24.154], [8.802, 1.596, 18.474], [9.103, 6.858, 22.664], [-0.174, 10.14, 16.575], [0.032, 3.355, 24.205], [10.109, 7.349, 16.653], [3.482, 5.287, 18.449], [3.517, 1.392, 18.489], [6.336, 10.64, 19.831], [0.48, 1.632, 15.34], [-0.343, 6.842, 18.752], [6.878, 5.544, 14.844], [9.998, 10.27, 18.688], [4.966, 8.604, 22.37], [3.847, 6.854, 22.675], [2.442, 8.594, 22.19], [7.723, 3.361, 24.133], [7.415, 8.579, 20.012], [8.708, 5.082, 18.447], [3.595, 6.938, 20.521], [1.184, 8.603, 23.775], [1.183, 5.103, 23.781], [7.692, 5.108, 22.176], [1.046, 10.743, 19.847], [4.673, 6.898, 18.722], [7.692, 1.612, 22.176], [6.433, 1.608, 23.759], [8.822, 6.906, 20.452], [2.497, 1.661, 20.136], [7.723, 10.358, 24.126], [2.268, 5.042, 19.986], [6.521, 3.3, 19.69], [7.572, 1.686, 20.102], [2.44, 5.095, 22.197], [0.033, 10.355, 24.202], [3.849, 10.354, 22.667], [6.97, 10.113, 14.723], [1.185, 1.604, 23.777], [1.155, 3.178, 19.832], [-0.28, 8.608, 22.381], [7.516, 4.97, 20.068], [5.285, 10.358, 24.189], [7.724, 6.861, 24.128], [6.0, 8.54, 18.544], [7.694, 8.605, 22.174], [5.257, 10.715, 16.786], [6.292, 6.532, 19.913], [4.963, 1.608, 22.374], [-0.409, 3.483, 18.644], [4.74, 10.248, 18.6], [1.102, 6.777, 20.258], [5.621, 3.855, 16.505], [0.394, 2.479, 17.132], [7.075, 1.85, 16.096], [8.663, 8.651, 18.487], [9.359, 1.097, 14.159], [3.796, 9.705, 14.823], [1.575, 8.468, 15.251], [7.438, 7.985, 16.241], [8.295, 9.98, 13.301], [1.28, 9.294, 11.396], [6.137, 5.204, 12.937], [9.357, 3.168, 12.616], [3.222, 3.107, 16.747], [6.747, 3.737, 11.312], [9.478, 8.669, 14.531], [1.659, 5.955, 14.52], [0.686, 8.604, 18.71]]}, "run_times": ["melt and quench of 2 cells with the learned potential PET-MAD, 64 runs (162 atoms): 1,970 to 12,846 s each on 4 vCPUs (AMD EPYC, Intel Xeon).", "r²SCAN relaxation, 128 runs (162 atoms): 371 to 2,532 s each on 16 vCPUs (AMD EPYC, Intel Xeon).", "HSE06 single point, 4 runs (162 atoms): 584 to 1,464 s each on 16 vCPUs (AMD EPYC, Intel Xeon)."]}